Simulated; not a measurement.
{"formula": "RbCr2RhO8", "space_group": "C2/m", "property": "band gap", "method": {"name": "HSE06, without phonons or spin–orbit coupling, but for the values that name the coupling", "program": "dft", "known_error": "In our tests on eight compounds of Cr, Fe, Co or Ni without moments, HSE06's gap was always wider than the measured one, by 0.5 to 2.3 eV, about as much as it lay above plain r²SCAN's."}, "notes": ["In our tests on eight semiconductors of Ru or Ir, HSE06's gaps were 0.3 eV wider than measured on average, and r²SCAN's were the nearer in six.", "HSE06's band edges were sought on its k-mesh, at points where the ground state's bands lie at or near their edges, and where its own levels pointed to a narrower gap. So a place that symmetry doesn't fix is usually taken from those bands, and is only rough.", "Coordinates of k are in the reciprocal axes of the conventional cell."], "values": {"band_gap_eV": 2.13, "gap_type": "indirect", "valence_top_at": "zone-boundary point k = (0.5, 0.5, −0.5)", "conduction_bottom_at": "near k = (0.47, 0, 0.13)", "least_direct_gap_eV": 2.35, "least_direct_gap_at": "near k = (0.5, 0, 0.16)", "band_gap_with_spin_orbit_eV": 2.13}, "structure": {"cell": {"a": 8.485, "b": 5.496, "c": 8.045, "beta": 96.75}, "sites": [["Rb", "2a", 0, 0, 0], ["Cr", "4i", 0.3805, 0, 0.693], ["Rh", "2c", 0, 0, 0.5], ["O", "4i", 0.2316, 0, 0.5429], ["O", "4i", 0.3235, 0, 0.8754], ["O", "8j", 0.0077, 0.2503, 0.3226]], "relaxed_in": "r²SCAN", "starting_structure": "a calculated one from the Open Quantum Materials Database"}, "ground_state": {"method": "r²SCAN", "program": "dft", "energy_above_hull_meV_per_atom": 0, "band_gap_eV": 0.95, "magnetic_order": "none"}, "notes_on_the_results": {"notes": ["Spin–orbit coupling doesn't change the gap in r²SCAN on this structure, and so is taken not to change HSE06's.", "The remaining notes are on the crystal's structure and ground state.", "The crystal's relaxation began in space group P-1 with 12 atoms in the primitive cell, and ended within 0.03 Å of the higher symmetry of space group C2/m."]}, "run_times": {"this_property": ["HSE06 single point with band energies (12 atoms, 90 k-points, bands at 11 k-points): 28 s on 16 vCPUs (AMD EPYC).", "r²SCAN+SOC single point with band energies (12 atoms, 90 k-points, with a search for the band edges over many further k-points): 14 s on 16 vCPUs (AMD EPYC).", "Together these used 11 vCPU-minutes.", "Of these, the runs added for a study of the band edges with spin–orbit coupling (methods run: r²SCAN+SOC) used 3.7 vCPU-minutes.", "A calculation may also rest on runs that weren't added for it."]}}